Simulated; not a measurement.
{"material": "amorphous Si₀.₉B₀.₁O₁.₄₂N₀.₃₅ on GaN", "family": "amorphous insulators on GaN and silicon carbide", "design": {"channel": "GaN", "host": "Si", "guest": "B", "share": 0.1, "nitrogen": 0.2}, "what": "one periodic stack of amorphous Si₀.₉B₀.₁O₁.₄₂N₀.₃₅ and GaN(0001), with two interfaces", "formula": "Ga120B5H18N139O76Si44", "method": "Quenched from the melt with the learned potential PET-MAD, and partly relaxed in r²SCAN with the channel's inner planes held. The barriers use this stack's line-up, HSE06 edges for the channel, and dielectric-dependent PBE0 edges for the vibrating glass. The channel is two mirrored halves, whose backs are capped with hydrogen and face each other across a gap.", "check_against_measurements": {"summary": "Barriers for holes were compared with 18 photoemission values from three groups, mostly of simple oxides on GaN. A change of insulator within one group's values was 0.63 eV off, against 1.03 eV for predicting no change, but among the metal oxides alone it was hardly better than predicting no change. Barriers for electrons failed the same check (1.6 eV off, no better than no change), and oxynitrides, the interface's own dipole and the other properties are unchecked.", "properties": {"barrier for holes": {"bar": "missed, with an error in a change of 0.63 eV, where 0.5 was allowed and predicting no change gives 1.03", "least_change_taken_as_resolved": "0.65 eV"}}, "failed": {"barrier for electrons": "an error in a change of 1.63 eV, against a bar of 0.50 and 1.60 for predicting no change"}}, "known_limit": "Against 12 measured cases on GaN and SiC, ten of this method's conduction edges were within about 0.8 eV, as often high as low. MgO's was about 3 eV too low, and that of an oxide of Al and Ti 1.5 eV too high. So a change in the barrier for electrons between insulators was no better than predicting none.", "caveats": ["By our own rule, a cell is partly crystallised if its cations' strongest Bragg peak is over half a perfect crystal's. Glassy ones have 0.15 to 0.4 of it, and some lie between.", "The hybrid's gaps of these glasses can miss those of real films by about 2 eV either way. Silica's is 9.9 eV against a measured 8.9 (Afanas'ev and Stesmans, 2000), and MgO's barriers on GaN are 2.3 eV for holes and 0.1 for electrons, against a measured 1.2 and 2.8 (Supardan and colleagues, 2019)."], "against_photoemission": "This very pair wasn't compared. In the check's SiO₂ on GaN, the barrier for holes is within 0.1 eV of the median of 2 series of measurements (whose values span 1.2 eV). Nitrogen moves the valence edge, and this design may miss by another amount.", "quench_ps": 13.8, "partly_crystallised": false, "strongest_bragg_peak_of_the_cations": 0.176, "barriers_ev": {"electrons": null, "holes": null}, "r2scan_gap_at_one_k_point_ev": 0.034, "largest_force_left_ev_angstrom": 0.155, "structure_from_learned_potential": {"lattice_angstrom": [[9.567, 5.524, 0.0], [-9.567, 5.524, 0.0], [0.0, 0.0, 48.484]], "sites_fractional": [["Ga", 0.0026, 0.503, 0.5766], ["Ga", 0.1681, 0.832, 0.5773], ["Ga", 0.0123, 0.9952, 0.581], ["Ga", 0.1683, 0.3319, 0.5747], ["Ga", 0.3363, 0.6604, 0.5792], ["Ga", 0.3382, 0.1705, 0.5784], ["Ga", 0.5012, 0.4971, 0.5788], ["Ga", 0.6693, 0.8319, 0.5724], ["Ga", 0.4984, 0.0019, 0.5762], ["Ga", 0.6662, 0.3354, 0.5806], ["Ga", 0.8304, 0.6639, 0.5767], ["Ga", 0.8319, 0.1724, 0.5791], ["N", 0.1723, 0.667, 0.5658], ["N", 0.3283, 0.9988, 0.5646], ["N", 0.1663, 0.1656, 0.5655], ["N", 0.3345, 0.4954, 0.5645], ["N", 0.5004, 0.8317, 0.5658], ["N", 0.5037, 0.3337, 0.5649], ["N", 0.6632, 0.6647, 0.5633], ["N", 0.841, 0.0028, 0.5695], ["N", 0.6658, 0.1682, 0.5651], ["N", 0.8353, 0.4987, 0.5646], ["N", 0.0002, 0.8279, 0.5651], ["N", 0.0033, 0.335, 0.5656], ["Ga", 0.1674, 0.6668, 0.5248], ["Ga", 0.3321, 0.0001, 0.5245], ["Ga", 0.1671, 0.166, 0.5248], ["Ga", 0.3346, 0.4998, 0.5244], ["Ga", 0.4986, 0.8328, 0.5244], ["Ga", 0.5012, 0.3334, 0.5251], ["Ga", 0.6657, 0.6647, 0.5236], ["Ga", 0.8364, 0.0021, 0.5252], ["Ga", 0.6665, 0.1682, 0.525], ["Ga", 0.8326, 0.499, 0.5247], ["Ga", 0.9999, 0.8325, 0.5248], ["Ga", 0.0004, 0.3339, 0.5244], ["N", 0.0, 0.5, 0.5119], ["N", 0.1667, 0.8333, 0.5119], ["N", 0.0, 0.0, 0.5119], ["N", 0.1667, 0.3333, 0.5119], ["N", 0.3333, 0.6667, 0.5119], ["N", 0.3333, 0.1667, 0.5119], ["N", 0.5, 0.5, 0.5119], ["N", 0.6667, 0.8333, 0.5119], ["N", 0.5, 0.0, 0.5119], ["N", 0.6667, 0.3333, 0.5119], ["N", 0.8333, 0.6667, 0.5119], ["N", 0.8333, 0.1667, 0.5119], ["Ga", 0.0, 0.5, 0.4716], ["Ga", 0.1667, 0.8333, 0.4716], ["Ga", 0.0, 0.0, 0.4716], ["Ga", 0.1667, 0.3333, 0.4716], ["Ga", 0.3333, 0.6667, 0.4716], ["Ga", 0.3333, 0.1667, 0.4716], ["Ga", 0.5, 0.5, 0.4716], ["Ga", 0.6667, 0.8333, 0.4716], ["Ga", 0.5, 0.0, 0.4716], ["Ga", 0.6667, 0.3333, 0.4716], ["Ga", 0.8333, 0.6667, 0.4716], ["Ga", 0.8333, 0.1667, 0.4716], ["N", 0.1667, 0.6667, 0.4584], ["N", 0.3333, 1.0, 0.4584], ["N", 0.1667, 0.1667, 0.4584], ["N", 0.3333, 0.5, 0.4584], ["N", 0.5, 0.8333, 0.4584], ["N", 0.5, 0.3333, 0.4584], ["N", 0.6667, 0.6667, 0.4584], ["N", 0.8333, 1.0, 0.4584], ["N", 0.6667, 0.1667, 0.4584], ["N", 0.8333, 0.5, 0.4584], ["N", 0.0, 0.8333, 0.4584], ["N", 1.0, 0.3333, 0.4584], ["Ga", 0.1667, 0.6667, 0.418], ["Ga", 0.3333, 1.0, 0.418], ["Ga", 0.1667, 0.1667, 0.418], ["Ga", 0.3333, 0.5, 0.418], ["Ga", 0.5, 0.8333, 0.418], ["Ga", 0.5, 0.3333, 0.418], ["Ga", 0.6667, 0.6667, 0.418], ["Ga", 0.8333, 1.0, 0.418], ["Ga", 0.6667, 0.1667, 0.418], ["Ga", 0.8333, 0.5, 0.418], ["Ga", 0.0, 0.8333, 0.418], ["Ga", 1.0, 0.3333, 0.418], ["N", 0.0, 0.5, 0.4048], ["N", 0.1667, 0.8333, 0.4048], ["N", 0.0, 0.0, 0.4048], ["N", 0.1667, 0.3333, 0.4048], ["N", 0.3333, 0.6667, 0.4048], ["N", 0.3333, 0.1667, 0.4048], ["N", 0.5, 0.5, 0.4048], ["N", 0.6667, 0.8333, 0.4048], ["N", 0.5, 0.0, 0.4048], ["N", 0.6667, 0.3333, 0.4048], ["N", 0.8333, 0.6667, 0.4048], ["N", 0.8333, 0.1667, 0.4048], ["Ga", 0.0, 0.5, 0.3644], ["Ga", 0.1667, 0.8333, 0.3644], ["Ga", 0.0, 0.0, 0.3644], ["Ga", 0.1667, 0.3333, 0.3644], ["Ga", 0.3333, 0.6667, 0.3644], ["Ga", 0.3333, 0.1667, 0.3644], ["Ga", 0.5, 0.5, 0.3644], ["Ga", 0.6667, 0.8333, 0.3644], ["Ga", 0.5, 0.0, 0.3644], ["Ga", 0.6667, 0.3333, 0.3644], ["Ga", 0.8333, 0.6667, 0.3644], ["Ga", 0.8333, 0.1667, 0.3644], ["N", 0.1667, 0.6667, 0.3512], ["N", 0.3333, 1.0, 0.3512], ["N", 0.1667, 0.1667, 0.3512], ["N", 0.3333, 0.5, 0.3512], ["N", 0.5, 0.8333, 0.3512], ["N", 0.5, 0.3333, 0.3512], ["N", 0.6667, 0.6667, 0.3512], ["N", 0.8333, 1.0, 0.3512], ["N", 0.6667, 0.1667, 0.3512], ["N", 0.8333, 0.5, 0.3512], ["N", 0.0, 0.8333, 0.3512], ["N", 1.0, 0.3333, 0.3512], ["H", 0.3333, 1.0, 0.3302], ["H", 0.1667, 0.1667, 0.3302], ["H", 0.3333, 0.5, 0.3302], ["H", 0.5, 0.8333, 0.3302], ["H", 0.6667, 0.6667, 0.3302], ["H", 0.6667, 0.1667, 0.3302], ["H", 0.8333, 0.5, 0.3302], ["H", 0.0, 0.8333, 0.3302], ["H", 1.0, 0.3333, 0.3302], ["Ga", 0.9947, 0.4919, 0.9995], ["Ga", 0.1664, 0.8317, 0.0018], ["Ga", 0.0075, 0.0009, 0.0005], ["Ga", 0.1593, 0.3277, 1.0], ["Ga", 0.3308, 0.6688, 0.0017], ["Ga", 0.3343, 0.1717, 0.0024], ["Ga", 0.5053, 0.5059, 0.0017], ["Ga", 0.6547, 0.8169, 0.0008], ["Ga", 0.4945, 0.0093, 0.9989], ["Ga", 0.6665, 0.3452, 0.0007], ["Ga", 0.8367, 0.6669, 0.9996], ["Ga", 0.8267, 0.1593, 0.0017], ["N", 0.1618, 0.6603, 0.0133], ["N", 0.3295, 0.0011, 0.0143], ["N", 0.1647, 0.1669, 0.0138], ["N", 0.3306, 0.4982, 0.0112], ["N", 0.499, 0.8408, 0.0122], ["N", 0.4991, 0.3379, 0.0151], ["N", 0.6722, 0.6647, 0.0148], ["N", 0.8293, 0.9904, 0.0103], ["N", 0.6659, 0.1724, 0.0117], ["N", 0.8376, 0.5039, 0.0136], ["N", 0.001, 0.834, 0.0135], ["N", 0.9936, 0.3257, 0.0142], ["Ga", 0.1652, 0.6652, 0.0539], ["Ga", 0.333, 1.0, 0.0542], ["Ga", 0.1665, 0.1667, 0.0541], ["Ga", 0.3327, 0.4991, 0.0535], ["Ga", 0.5, 0.8352, 0.0535], ["Ga", 0.5003, 0.334, 0.0547], ["Ga", 0.6681, 0.666, 0.0546], ["Ga", 0.8333, 0.9985, 0.0534], ["Ga", 0.6662, 0.1678, 0.0534], ["Ga", 0.8345, 0.501, 0.0537], ["Ga", 0.9999, 0.833, 0.0539], ["Ga", 0.9996, 0.3332, 0.054], ["N", 0.0, 0.5, 0.0668], ["N", 0.1667, 0.8333, 0.0668], ["N", 0.0, 0.0, 0.0668], ["N", 0.1667, 0.3333, 0.0668], ["N", 0.3333, 0.6667, 0.0668], ["N", 0.3333, 0.1667, 0.0668], ["N", 0.5, 0.5, 0.0668], ["N", 0.6667, 0.8333, 0.0668], ["N", 0.5, 0.0, 0.0668], ["N", 0.6667, 0.3333, 0.0668], ["N", 0.8333, 0.6667, 0.0668], ["N", 0.8333, 0.1667, 0.0668], ["Ga", 0.0, 0.5, 0.1071], ["Ga", 0.1667, 0.8333, 0.1071], ["Ga", 0.0, 0.0, 0.1071], ["Ga", 0.1667, 0.3333, 0.1071], ["Ga", 0.3333, 0.6667, 0.1071], ["Ga", 0.3333, 0.1667, 0.1071], ["Ga", 0.5, 0.5, 0.1071], ["Ga", 0.6667, 0.8333, 0.1071], ["Ga", 0.5, 0.0, 0.1071], ["Ga", 0.6667, 0.3333, 0.1071], ["Ga", 0.8333, 0.6667, 0.1071], ["Ga", 0.8333, 0.1667, 0.1071], ["N", 0.1667, 0.6667, 0.1203], ["N", 0.3333, 1.0, 0.1203], ["N", 0.1667, 0.1667, 0.1203], ["N", 0.3333, 0.5, 0.1203], ["N", 0.5, 0.8333, 0.1203], ["N", 0.5, 0.3333, 0.1203], ["N", 0.6667, 0.6667, 0.1203], ["N", 0.8333, 1.0, 0.1203], ["N", 0.6667, 0.1667, 0.1203], ["N", 0.8333, 0.5, 0.1203], ["N", 0.0, 0.8333, 0.1203], ["N", 1.0, 0.3333, 0.1203], ["Ga", 0.1667, 0.6667, 0.1607], ["Ga", 0.3333, 1.0, 0.1607], ["Ga", 0.1667, 0.1667, 0.1607], ["Ga", 0.3333, 0.5, 0.1607], ["Ga", 0.5, 0.8333, 0.1607], ["Ga", 0.5, 0.3333, 0.1607], ["Ga", 0.6667, 0.6667, 0.1607], ["Ga", 0.8333, 1.0, 0.1607], ["Ga", 0.6667, 0.1667, 0.1607], ["Ga", 0.8333, 0.5, 0.1607], ["Ga", 0.0, 0.8333, 0.1607], ["Ga", 1.0, 0.3333, 0.1607], ["N", 0.0, 0.5, 0.1739], ["N", 0.1667, 0.8333, 0.1739], ["N", 0.0, 0.0, 0.1739], ["N", 0.1667, 0.3333, 0.1739], ["N", 0.3333, 0.6667, 0.1739], ["N", 0.3333, 0.1667, 0.1739], ["N", 0.5, 0.5, 0.1739], ["N", 0.6667, 0.8333, 0.1739], ["N", 0.5, 0.0, 0.1739], ["N", 0.6667, 0.3333, 0.1739], ["N", 0.8333, 0.6667, 0.1739], ["N", 0.8333, 0.1667, 0.1739], ["Ga", 0.0, 0.5, 0.2143], ["Ga", 0.1667, 0.8333, 0.2143], ["Ga", 0.0, 0.0, 0.2143], ["Ga", 0.1667, 0.3333, 0.2143], ["Ga", 0.3333, 0.6667, 0.2143], ["Ga", 0.3333, 0.1667, 0.2143], ["Ga", 0.5, 0.5, 0.2143], ["Ga", 0.6667, 0.8333, 0.2143], ["Ga", 0.5, 0.0, 0.2143], ["Ga", 0.6667, 0.3333, 0.2143], ["Ga", 0.8333, 0.6667, 0.2143], ["Ga", 0.8333, 0.1667, 0.2143], ["N", 0.1667, 0.6667, 0.2275], ["N", 0.3333, 1.0, 0.2275], ["N", 0.1667, 0.1667, 0.2275], ["N", 0.3333, 0.5, 0.2275], ["N", 0.5, 0.8333, 0.2275], ["N", 0.5, 0.3333, 0.2275], ["N", 0.6667, 0.6667, 0.2275], ["N", 0.8333, 1.0, 0.2275], ["N", 0.6667, 0.1667, 0.2275], ["N", 0.8333, 0.5, 0.2275], ["N", 0.0, 0.8333, 0.2275], ["N", 1.0, 0.3333, 0.2275], ["H", 0.3333, 1.0, 0.2485], ["H", 0.1667, 0.1667, 0.2485], ["H", 0.3333, 0.5, 0.2485], ["H", 0.5, 0.8333, 0.2485], ["H", 0.6667, 0.6667, 0.2485], ["H", 0.6667, 0.1667, 0.2485], ["H", 0.8333, 0.5, 0.2485], ["H", 0.0, 0.8333, 0.2485], ["H", 1.0, 0.3333, 0.2485], ["Si", 0.644, 0.2696, 0.8674], ["N", 0.1504, 0.8212, 0.8751], ["O", 0.422, 0.6163, 0.9214], ["O", 0.3919, 0.2242, 0.7338], ["Si", 0.1989, 0.2593, 0.7738], ["Si", 0.4335, 0.7685, 0.7231], ["O", 0.7821, 0.0646, 0.9053], ["O", 0.3522, 0.5636, 0.8327], ["Si", 0.0189, 0.8216, 0.7728], ["O", 0.8166, 0.6756, 0.8799], ["Si", 0.2207, 0.7342, 0.8934], ["O", 0.0093, 0.2007, 0.8732], ["Si", 0.6534, 0.5533, 0.8857], ["O", 0.2204, 0.1335, 0.8695], ["O", 0.1699, 0.3608, 0.6847], ["O", 0.0469, 0.2247, 0.783], ["O", 0.3717, 0.6407, 0.7813], ["O", 0.169, 0.818, 0.9641], ["O", 0.2013, 0.3564, 0.6312], ["O", 0.129, 0.1629, 0.9166], ["Si", 0.0886, 0.648, 0.6391], ["Si", 0.6615, 0.421, 0.9356], ["B", 0.3438, 0.3132, 0.7275], ["Si", 0.9618, 0.4803, 0.9287], ["O", 0.5065, 0.9085, 0.705], ["O", 0.391, 0.8262, 0.7501], ["O", 0.7137, 0.5772, 0.6608], ["N", 0.0015, 0.8762, 0.9137], ["O", 0.8343, 0.2386, 0.6136], ["O", 0.8086, 0.8516, 0.7482], ["O", 0.6557, 0.4337, 0.9684], ["O", 0.8254, 0.1357, 0.9578], ["O", 0.3201, 0.4013, 0.7915], ["N", 0.7854, 0.2468, 0.866], ["O", 0.2815, 0.9854, 0.6501], ["Si", 0.8363, 0.2196, 0.6771], ["O", 0.5776, 0.8923, 0.9399], ["O", 0.4835, 0.1367, 0.8733], ["Si", 0.1901, 0.9798, 0.8564], ["O", 0.8584, 0.704, 0.9619], ["Si", 0.317, 0.9538, 0.8002], ["O", 0.9745, 0.6738, 0.7557], ["O", 0.2135, 0.7752, 0.6199], ["N", 0.8741, 0.9331, 0.8081], ["N", 0.3043, 0.6185, 0.7083], ["O", 0.6114, 0.6117, 0.7709], ["Si", 0.8862, 0.2153, 0.8896], ["O", 0.3917, 0.8608, 0.8054], ["N", 0.5249, 0.5868, 0.8737], ["O", 0.292, 0.6469, 0.8798], ["O", 0.8127, 0.4666, 0.9215], ["Si", 0.3669, 0.5055, 0.6318], ["O", 0.1578, 0.8576, 0.7908], ["O", 0.6172, 0.7749, 0.833], ["N", 0.6995, 0.3908, 0.6192], ["O", 0.4044, 0.417, 0.7083], ["O", 0.6954, 0.8977, 0.6735], ["Si", 0.982, 0.3333, 0.7854], ["O", 0.5505, 0.727, 0.7311], ["O", 0.9191, 0.9873, 0.7086], ["O", 0.9854, 0.6938, 0.6516], ["N", 0.3268, 0.0263, 0.833], ["Si", 0.5792, 0.9461, 0.6753], ["N", 0.9688, 0.4352, 0.9622], ["N", 0.8495, 0.2914, 0.8051], ["O", 0.9945, 0.5135, 0.6176], ["Si", 0.8656, 0.9747, 0.6769], ["O", 0.4801, 0.0537, 0.9627], ["Si", 0.4779, 0.7256, 0.9463], ["Si", 0.136, 0.0306, 0.9286], ["B", 0.9442, 0.8855, 0.8255], ["O", 0.1481, 0.7504, 0.71], ["O", 0.0159, 0.4842, 0.711], ["B", 0.924, 0.9202, 0.7318], ["O", 0.2305, 0.306, 0.7416], ["N", 0.9359, 0.1471, 0.6643], ["O", 0.0882, 0.9754, 0.6137], ["Si", 0.1586, 0.2243, 0.8853], ["Si", 0.0161, 0.7511, 0.725], ["N", 0.6207, 0.8635, 0.7808], ["Si", 0.7576, 0.195, 0.8297], ["Si", 0.9791, 0.8011, 0.8813], ["N", 0.5365, 0.3343, 0.7808], ["O", 0.4702, 0.0046, 0.6124], ["O", 0.5606, 0.5196, 0.8215], ["O", 0.333, 0.8377, 0.9171], ["Si", 0.3597, 0.9128, 0.6351], ["O", 0.9619, 0.3602, 0.753], ["N", 0.9098, 0.816, 0.7995], ["O", 0.6703, 0.1138, 0.6713], ["O", 0.7969, 0.8901, 0.9425], ["Si", 0.5363, 0.4723, 0.7895], ["Si", 0.4458, 0.8078, 0.7798], ["O", 0.5519, 0.2586, 0.9271], ["O", 0.8693, 0.363, 0.661], ["Si", 0.4074, 0.1959, 0.7669], ["B", 0.4602, 0.1101, 0.8454], ["Si", 0.5161, 0.6138, 0.8395], ["O", 0.3549, 0.2093, 0.9656], ["O", 0.5489, 0.6829, 0.9707], ["Si", 0.65, 0.7614, 0.7576], ["N", 0.1037, 0.6343, 0.9197], ["O", 0.1559, 0.6106, 0.6646], ["Si", 0.4225, 0.1402, 0.9459], ["Si", 0.3709, 0.5593, 0.8903], ["O", 0.6496, 0.4151, 0.8715], ["O", 0.1717, 0.1411, 0.6589], ["O", 0.7882, 0.6668, 0.6124], ["O", 0.8597, 0.2446, 0.7102], ["Si", 0.2806, 0.5202, 0.8025], ["N", 0.9629, 0.3317, 0.916], ["O", 0.6204, 0.5226, 0.9184], ["N", 0.0103, 0.9025, 0.8513], ["O", 0.4118, 0.0566, 0.7757], ["Si", 0.2276, 0.7525, 0.9428], ["O", 0.0479, 0.9848, 0.9594], ["O", 0.7098, 0.0309, 0.8285], ["O", 0.3286, 0.7037, 0.961], ["O", 0.4067, 0.5493, 0.6638], ["O", 0.3391, 0.6169, 0.6153], ["N", 0.0433, 0.9075, 0.7405], ["O", 0.341, 0.1901, 0.6154], ["Si", 0.8329, 0.3667, 0.6287], ["Si", 0.3262, 0.4892, 0.6926], ["O", 0.4442, 0.8654, 0.6552], ["Si", 0.1165, 0.2519, 0.6588], ["O", 0.5958, 0.1997, 0.833], ["Si", 0.9774, 0.2931, 0.9503], ["Si", 0.7061, 0.9027, 0.8117], ["Si", 0.7435, 0.9981, 0.9356], ["O", 0.2468, 0.1475, 0.78], ["Si", 0.8675, 0.7065, 0.669], ["Si", 0.1533, 0.6142, 0.6985], ["Si", 0.669, 0.5277, 0.6285], ["B", 0.9471, 0.3615, 0.7255], ["O", 0.1203, 0.4717, 0.7992], ["O", 0.8916, 0.6955, 0.702], ["O", 0.2659, 0.3915, 0.8874], ["N", 0.506, 0.4982, 0.6179], ["O", 0.1045, 0.2832, 0.9635], ["O", 0.8993, 0.8636, 0.6621], ["Si", 0.9111, 0.8405, 0.9442], ["O", 0.288, 0.0481, 0.9254], ["Si", 0.219, 0.0739, 0.6342]]}, "structure_after_r2scan": {"lattice_angstrom": [[9.567, 5.524, 0.0], [-9.567, 5.524, 0.0], [0.0, 0.0, 48.484]], "sites_fractional": [["Ga", 0.0027, 0.505, 0.577], ["Ga", 0.1688, 0.8345, 0.5771], ["Ga", 0.0107, 0.9981, 0.581], ["Ga", 0.1684, 0.3335, 0.5751], ["Ga", 0.3385, 0.664, 0.5796], ["Ga", 0.3382, 0.1728, 0.5786], ["Ga", 0.5027, 0.501, 0.5791], ["Ga", 0.6685, 0.8326, 0.5802], ["Ga", 0.4992, 0.002, 0.5769], ["Ga", 0.6666, 0.3375, 0.5808], ["Ga", 0.8291, 0.6664, 0.5767], ["Ga", 0.8325, 0.1736, 0.5793], ["N", 0.1722, 0.6686, 0.5661], ["N", 0.3299, 0.0015, 0.5649], ["N", 0.1675, 0.1676, 0.5653], ["N", 0.3347, 0.4975, 0.5648], ["N", 0.5004, 0.8337, 0.5661], ["N", 0.5041, 0.3358, 0.5652], ["N", 0.6636, 0.6681, 0.5638], ["N", 0.842, 0.0063, 0.5689], ["N", 0.6656, 0.1702, 0.5655], ["N", 0.8359, 0.5009, 0.5649], ["N", 0.0007, 0.8304, 0.5652], ["N", 0.0041, 0.3381, 0.5656], ["Ga", 0.168, 0.667, 0.5251], ["Ga", 0.3329, 0.0005, 0.5247], ["Ga", 0.1666, 0.1659, 0.5249], ["Ga", 0.3348, 0.5003, 0.5247], ["Ga", 0.5005, 0.8331, 0.5254], ["Ga", 0.5014, 0.3342, 0.5254], ["Ga", 0.6655, 0.6668, 0.5245], ["Ga", 0.8347, 0.0007, 0.5264], ["Ga", 0.6665, 0.1681, 0.5253], ["Ga", 0.8326, 0.4995, 0.525], ["Ga", 0.9997, 0.8329, 0.5249], ["Ga", 0.0, 0.3336, 0.5247], ["N", 0.0, 0.5, 0.5119], ["N", 0.1667, 0.8333, 0.5119], ["N", 0.0, 0.0, 0.5119], ["N", 0.1667, 0.3333, 0.5119], ["N", 0.3333, 0.6667, 0.5119], ["N", 0.3333, 0.1667, 0.5119], ["N", 0.5, 0.5, 0.5119], ["N", 0.6667, 0.8333, 0.5119], ["N", 0.5, 0.0, 0.5119], ["N", 0.6667, 0.3333, 0.5119], ["N", 0.8333, 0.6667, 0.5119], ["N", 0.8333, 0.1667, 0.5119], ["Ga", 0.0, 0.5, 0.4716], ["Ga", 0.1667, 0.8333, 0.4716], ["Ga", 0.0, 0.0, 0.4716], ["Ga", 0.1667, 0.3333, 0.4716], ["Ga", 0.3333, 0.6667, 0.4716], ["Ga", 0.3333, 0.1667, 0.4716], ["Ga", 0.5, 0.5, 0.4716], ["Ga", 0.6667, 0.8333, 0.4716], ["Ga", 0.5, 0.0, 0.4716], ["Ga", 0.6667, 0.3333, 0.4716], ["Ga", 0.8333, 0.6667, 0.4716], ["Ga", 0.8333, 0.1667, 0.4716], ["N", 0.1667, 0.6667, 0.4584], ["N", 0.3333, 1.0, 0.4584], ["N", 0.1667, 0.1667, 0.4584], ["N", 0.3333, 0.5, 0.4584], ["N", 0.5, 0.8333, 0.4584], ["N", 0.5, 0.3333, 0.4584], ["N", 0.6667, 0.6667, 0.4584], ["N", 0.8333, 1.0, 0.4584], ["N", 0.6667, 0.1667, 0.4584], ["N", 0.8333, 0.5, 0.4584], ["N", 0.0, 0.8333, 0.4584], ["N", 1.0, 0.3333, 0.4584], ["Ga", 0.1667, 0.6667, 0.418], ["Ga", 0.3333, 1.0, 0.418], ["Ga", 0.1667, 0.1667, 0.418], ["Ga", 0.3333, 0.5, 0.418], ["Ga", 0.5, 0.8333, 0.418], ["Ga", 0.5, 0.3333, 0.418], ["Ga", 0.6667, 0.6667, 0.418], ["Ga", 0.8333, 1.0, 0.418], ["Ga", 0.6667, 0.1667, 0.418], ["Ga", 0.8333, 0.5, 0.418], ["Ga", 0.0, 0.8333, 0.418], ["Ga", 1.0, 0.3333, 0.418], ["N", 0.0, 0.5, 0.4048], ["N", 0.1667, 0.8333, 0.4048], ["N", 0.0, 0.0, 0.4048], ["N", 0.1667, 0.3333, 0.4048], ["N", 0.3333, 0.6667, 0.4048], ["N", 0.3333, 0.1667, 0.4048], ["N", 0.5, 0.5, 0.4048], ["N", 0.6667, 0.8333, 0.4048], ["N", 0.5, 0.0, 0.4048], ["N", 0.6667, 0.3333, 0.4048], ["N", 0.8333, 0.6667, 0.4048], ["N", 0.8333, 0.1667, 0.4048], ["Ga", 0.0, 0.5, 0.3644], ["Ga", 0.1667, 0.8333, 0.3644], ["Ga", 0.0, 0.0, 0.3644], ["Ga", 0.1667, 0.3333, 0.3644], ["Ga", 0.3333, 0.6667, 0.3644], ["Ga", 0.3333, 0.1667, 0.3644], ["Ga", 0.5, 0.5, 0.3644], ["Ga", 0.6667, 0.8333, 0.3644], ["Ga", 0.5, 0.0, 0.3644], ["Ga", 0.6667, 0.3333, 0.3644], ["Ga", 0.8333, 0.6667, 0.3644], ["Ga", 0.8333, 0.1667, 0.3644], ["N", 0.1667, 0.6667, 0.3512], ["N", 0.3333, 1.0, 0.3512], ["N", 0.1667, 0.1667, 0.3512], ["N", 0.3333, 0.5, 0.3512], ["N", 0.5, 0.8333, 0.3512], ["N", 0.5, 0.3333, 0.3512], ["N", 0.6667, 0.6667, 0.3512], ["N", 0.8333, 1.0, 0.3512], ["N", 0.6667, 0.1667, 0.3512], ["N", 0.8333, 0.5, 0.3512], ["N", 0.0, 0.8333, 0.3512], ["N", 1.0, 0.3333, 0.3512], ["H", 0.3333, 1.0, 0.3302], ["H", 0.1667, 0.1667, 0.3302], ["H", 0.3333, 0.5, 0.3302], ["H", 0.5, 0.8333, 0.3302], ["H", 0.6667, 0.6667, 0.3302], ["H", 0.6667, 0.1667, 0.3302], ["H", 0.8333, 0.5, 0.3302], ["H", 0.0, 0.8333, 0.3302], ["H", 1.0, 0.3333, 0.3302], ["Ga", 0.9941, 0.49, 0.9993], ["Ga", 0.1662, 0.8304, 0.0017], ["Ga", 0.0076, 0.0001, 0.0002], ["Ga", 0.1588, 0.326, 0.0], ["Ga", 0.3298, 0.6671, 0.0017], ["Ga", 0.3355, 0.1715, 0.002], ["Ga", 0.5041, 0.5054, 0.0006], ["Ga", 0.6545, 0.8155, 0.0004], ["Ga", 0.4942, 0.0073, 0.9987], ["Ga", 0.6665, 0.3438, 0.0007], ["Ga", 0.8361, 0.6659, 0.9997], ["Ga", 0.826, 0.1577, 0.0019], ["N", 0.1611, 0.6592, 0.0133], ["N", 0.3295, 0.0002, 0.014], ["N", 0.1658, 0.1658, 0.0137], ["N", 0.3296, 0.4972, 0.0112], ["N", 0.4981, 0.8387, 0.012], ["N", 0.4997, 0.3381, 0.0148], ["N", 0.6712, 0.6631, 0.0146], ["N", 0.8295, 0.9894, 0.0103], ["N", 0.6651, 0.1707, 0.0117], ["N", 0.8375, 0.5029, 0.0136], ["N", 0.0013, 0.8333, 0.0134], ["N", 0.993, 0.3242, 0.0142], ["Ga", 0.1651, 0.6651, 0.0538], ["Ga", 0.333, 0.0, 0.054], ["Ga", 0.1666, 0.1666, 0.054], ["Ga", 0.3327, 0.499, 0.0534], ["Ga", 0.5, 0.8351, 0.0534], ["Ga", 0.5002, 0.3342, 0.0544], ["Ga", 0.6678, 0.6658, 0.0544], ["Ga", 0.8331, 0.9982, 0.0533], ["Ga", 0.6659, 0.1675, 0.0534], ["Ga", 0.8345, 0.5009, 0.0536], ["Ga", 0.9998, 0.833, 0.0538], ["Ga", 0.9995, 0.333, 0.0541], ["N", 0.0, 0.5, 0.0668], ["N", 0.1667, 0.8333, 0.0668], ["N", 0.0, 0.0, 0.0668], ["N", 0.1667, 0.3333, 0.0668], ["N", 0.3333, 0.6667, 0.0668], ["N", 0.3333, 0.1667, 0.0668], ["N", 0.5, 0.5, 0.0668], ["N", 0.6667, 0.8333, 0.0668], ["N", 0.5, 0.0, 0.0668], ["N", 0.6667, 0.3333, 0.0668], ["N", 0.8333, 0.6667, 0.0668], ["N", 0.8333, 0.1667, 0.0668], ["Ga", 0.0, 0.5, 0.1071], ["Ga", 0.1667, 0.8333, 0.1071], ["Ga", 0.0, 0.0, 0.1071], ["Ga", 0.1667, 0.3333, 0.1071], ["Ga", 0.3333, 0.6667, 0.1071], ["Ga", 0.3333, 0.1667, 0.1071], ["Ga", 0.5, 0.5, 0.1071], ["Ga", 0.6667, 0.8333, 0.1071], ["Ga", 0.5, 0.0, 0.1071], ["Ga", 0.6667, 0.3333, 0.1071], ["Ga", 0.8333, 0.6667, 0.1071], ["Ga", 0.8333, 0.1667, 0.1071], ["N", 0.1667, 0.6667, 0.1203], ["N", 0.3333, 1.0, 0.1203], ["N", 0.1667, 0.1667, 0.1203], ["N", 0.3333, 0.5, 0.1203], ["N", 0.5, 0.8333, 0.1203], ["N", 0.5, 0.3333, 0.1203], ["N", 0.6667, 0.6667, 0.1203], ["N", 0.8333, 1.0, 0.1203], ["N", 0.6667, 0.1667, 0.1203], ["N", 0.8333, 0.5, 0.1203], ["N", 0.0, 0.8333, 0.1203], ["N", 1.0, 0.3333, 0.1203], ["Ga", 0.1667, 0.6667, 0.1607], ["Ga", 0.3333, 1.0, 0.1607], ["Ga", 0.1667, 0.1667, 0.1607], ["Ga", 0.3333, 0.5, 0.1607], ["Ga", 0.5, 0.8333, 0.1607], ["Ga", 0.5, 0.3333, 0.1607], ["Ga", 0.6667, 0.6667, 0.1607], ["Ga", 0.8333, 1.0, 0.1607], ["Ga", 0.6667, 0.1667, 0.1607], ["Ga", 0.8333, 0.5, 0.1607], ["Ga", 0.0, 0.8333, 0.1607], ["Ga", 1.0, 0.3333, 0.1607], ["N", 0.0, 0.5, 0.1739], ["N", 0.1667, 0.8333, 0.1739], ["N", 0.0, 0.0, 0.1739], ["N", 0.1667, 0.3333, 0.1739], ["N", 0.3333, 0.6667, 0.1739], ["N", 0.3333, 0.1667, 0.1739], ["N", 0.5, 0.5, 0.1739], ["N", 0.6667, 0.8333, 0.1739], ["N", 0.5, 0.0, 0.1739], ["N", 0.6667, 0.3333, 0.1739], ["N", 0.8333, 0.6667, 0.1739], ["N", 0.8333, 0.1667, 0.1739], ["Ga", 0.0, 0.5, 0.2143], ["Ga", 0.1667, 0.8333, 0.2143], ["Ga", 0.0, 0.0, 0.2143], ["Ga", 0.1667, 0.3333, 0.2143], ["Ga", 0.3333, 0.6667, 0.2143], ["Ga", 0.3333, 0.1667, 0.2143], ["Ga", 0.5, 0.5, 0.2143], ["Ga", 0.6667, 0.8333, 0.2143], ["Ga", 0.5, 0.0, 0.2143], ["Ga", 0.6667, 0.3333, 0.2143], ["Ga", 0.8333, 0.6667, 0.2143], ["Ga", 0.8333, 0.1667, 0.2143], ["N", 0.1667, 0.6667, 0.2275], ["N", 0.3333, 1.0, 0.2275], ["N", 0.1667, 0.1667, 0.2275], ["N", 0.3333, 0.5, 0.2275], ["N", 0.5, 0.8333, 0.2275], ["N", 0.5, 0.3333, 0.2275], ["N", 0.6667, 0.6667, 0.2275], ["N", 0.8333, 1.0, 0.2275], ["N", 0.6667, 0.1667, 0.2275], ["N", 0.8333, 0.5, 0.2275], ["N", 0.0, 0.8333, 0.2275], ["N", 1.0, 0.3333, 0.2275], ["H", 0.3333, 1.0, 0.2485], ["H", 0.1667, 0.1667, 0.2485], ["H", 0.3333, 0.5, 0.2485], ["H", 0.5, 0.8333, 0.2485], ["H", 0.6667, 0.6667, 0.2485], ["H", 0.6667, 0.1667, 0.2485], ["H", 0.8333, 0.5, 0.2485], ["H", 0.0, 0.8333, 0.2485], ["H", 1.0, 0.3333, 0.2485], ["Si", 0.6414, 0.2636, 0.8682], ["N", 0.1506, 0.8173, 0.8756], ["O", 0.4217, 0.6106, 0.921], ["O", 0.3857, 0.2257, 0.7347], ["Si", 0.1856, 0.2517, 0.7756], ["Si", 0.4327, 0.7679, 0.7246], ["O", 0.7826, 0.0593, 0.9049], ["O", 0.3477, 0.5506, 0.8352], ["Si", 0.019, 0.8231, 0.7731], ["O", 0.8172, 0.6691, 0.8799], ["Si", 0.2209, 0.73, 0.8933], ["O", 0.0087, 0.1959, 0.873], ["Si", 0.6535, 0.5484, 0.8857], ["O", 0.2189, 0.1276, 0.8697], ["O", 0.1676, 0.3648, 0.6854], ["O", 0.0282, 0.215, 0.7817], ["O", 0.3763, 0.6252, 0.785], ["O", 0.169, 0.8127, 0.964], ["O", 0.2013, 0.3622, 0.6321], ["O", 0.127, 0.1579, 0.9166], ["Si", 0.0894, 0.6555, 0.6398], ["Si", 0.6624, 0.414, 0.935], ["B", 0.3391, 0.3174, 0.7292], ["Si", 0.9626, 0.4753, 0.9285], ["O", 0.5046, 0.9134, 0.7081], ["O", 0.3787, 0.8072, 0.7525], ["O", 0.7149, 0.5808, 0.6611], ["N", 0.0006, 0.8709, 0.9137], ["O", 0.8389, 0.2469, 0.6136], ["O", 0.8154, 0.8943, 0.748], ["O", 0.6589, 0.4252, 0.9676], ["O", 0.823, 0.131, 0.9574], ["O", 0.2843, 0.3711, 0.7978], ["N", 0.7851, 0.2452, 0.8666], ["O", 0.2811, 0.9938, 0.6505], ["Si", 0.8359, 0.2275, 0.678], ["O", 0.5771, 0.887, 0.9395], ["O", 0.4814, 0.13, 0.874], ["Si", 0.1903, 0.9743, 0.8566], ["O", 0.857, 0.7, 0.962], ["Si", 0.3179, 0.9521, 0.8003], ["O", 0.9764, 0.6774, 0.7554], ["O", 0.2164, 0.7812, 0.6212], ["N", 0.8662, 0.9278, 0.8101], ["N", 0.3041, 0.6226, 0.7086], ["O", 0.6544, 0.6355, 0.7691], ["Si", 0.886, 0.2108, 0.8894], ["O", 0.3851, 0.8528, 0.8059], ["N", 0.5261, 0.5813, 0.8735], ["O", 0.2924, 0.6432, 0.8798], ["O", 0.8129, 0.4591, 0.9207], ["Si", 0.368, 0.5098, 0.6323], ["O", 0.1585, 0.8588, 0.7908], ["O", 0.6023, 0.7767, 0.8347], ["N", 0.6978, 0.3921, 0.6195], ["O", 0.3996, 0.4204, 0.7098], ["O", 0.695, 0.9088, 0.6768], ["Si", 0.9761, 0.3328, 0.7855], ["O", 0.5519, 0.7289, 0.7327], ["O", 0.9359, 0.0, 0.7074], ["O", 0.9894, 0.7054, 0.6524], ["N", 0.3269, 0.0227, 0.8333], ["Si", 0.5775, 0.956, 0.6783], ["N", 0.9704, 0.4315, 0.9621], ["N", 0.8416, 0.2908, 0.8051], ["O", 0.9942, 0.5216, 0.6184], ["Si", 0.8657, 0.9828, 0.6771], ["O", 0.4782, 0.0474, 0.9623], ["Si", 0.4767, 0.7201, 0.9458], ["Si", 0.1348, 0.0257, 0.9283], ["B", 0.9415, 0.8817, 0.8259], ["O", 0.1498, 0.7598, 0.7101], ["O", 0.0163, 0.4948, 0.712], ["B", 0.9315, 0.9385, 0.7318], ["O", 0.2312, 0.3141, 0.7445], ["N", 0.9336, 0.1542, 0.6646], ["O", 0.0844, 0.9812, 0.6142], ["Si", 0.1578, 0.2191, 0.8852], ["Si", 0.0157, 0.758, 0.7249], ["N", 0.6155, 0.8595, 0.7822], ["Si", 0.7554, 0.1944, 0.83], ["Si", 0.979, 0.7966, 0.8812], ["N", 0.5335, 0.3431, 0.78], ["O", 0.4715, 0.0091, 0.6133], ["O", 0.5784, 0.5393, 0.8196], ["O", 0.3332, 0.8328, 0.9171], ["Si", 0.3607, 0.921, 0.6362], ["O", 0.9611, 0.3718, 0.7539], ["N", 0.9083, 0.8126, 0.7999], ["O", 0.6681, 0.1232, 0.6739], ["O", 0.7967, 0.8863, 0.9425], ["Si", 0.5812, 0.4982, 0.7878], ["Si", 0.4383, 0.791, 0.7816], ["O", 0.5523, 0.2518, 0.9263], ["O", 0.8685, 0.3688, 0.6614], ["Si", 0.4026, 0.1986, 0.7676], ["B", 0.4584, 0.1062, 0.846], ["Si", 0.5151, 0.6124, 0.8394], ["O", 0.3582, 0.207, 0.9651], ["O", 0.5472, 0.6782, 0.9705], ["Si", 0.6637, 0.7798, 0.7576], ["N", 0.1042, 0.6296, 0.9196], ["O", 0.1543, 0.6149, 0.6653], ["Si", 0.4225, 0.1353, 0.9454], ["Si", 0.3709, 0.5542, 0.8896], ["O", 0.6454, 0.4087, 0.8716], ["O", 0.1683, 0.1455, 0.6594], ["O", 0.7905, 0.667, 0.6127], ["O", 0.8637, 0.2541, 0.711], ["Si", 0.2698, 0.5041, 0.8053], ["N", 0.9628, 0.3262, 0.9161], ["O", 0.6214, 0.5174, 0.9184], ["N", 0.0113, 0.8961, 0.8512], ["O", 0.416, 0.0641, 0.7773], ["Si", 0.2273, 0.7473, 0.9427], ["O", 0.048, 0.9799, 0.9591], ["O", 0.7077, 0.0309, 0.8299], ["O", 0.3279, 0.6979, 0.9608], ["O", 0.4073, 0.5515, 0.6644], ["O", 0.3399, 0.6209, 0.6159], ["N", 0.0386, 0.9098, 0.7415], ["O", 0.3374, 0.1953, 0.6155], ["Si", 0.8338, 0.3721, 0.629], ["Si", 0.3243, 0.4923, 0.6931], ["O", 0.4437, 0.8778, 0.6578], ["Si", 0.1149, 0.2576, 0.6593], ["O", 0.5944, 0.1984, 0.8337], ["Si", 0.9764, 0.2877, 0.9502], ["Si", 0.6993, 0.9006, 0.8132], ["Si", 0.743, 0.9936, 0.9353], ["O", 0.2396, 0.1419, 0.78], ["Si", 0.8666, 0.7137, 0.6688], ["Si", 0.154, 0.6222, 0.6991], ["Si", 0.6688, 0.5299, 0.6288], ["B", 0.9479, 0.3714, 0.7263], ["O", 0.1131, 0.4698, 0.8007], ["O", 0.892, 0.7062, 0.702], ["O", 0.2652, 0.3862, 0.8877], ["N", 0.5063, 0.5016, 0.6184], ["O", 0.1005, 0.2748, 0.964], ["O", 0.8891, 0.8669, 0.6615], ["Si", 0.9104, 0.8358, 0.944], ["O", 0.2868, 0.0432, 0.9252], ["Si", 0.2158, 0.0792, 0.6345]]}, "definitions": "The barrier for holes is the channel's valence edge less the insulator's, and that for electrons is the insulator's conduction edge less the channel's. By our own rule, the glass's valence edge passes over one filled level for every 20 anions, which in oxides usually puts it 0.2 to 0.7 eV under the highest, and with nitrogen can put it further. Its conduction edge passes over up to as many empty levels that are spread over fewer than ten atoms.", "notes_on_the_results": {"why_null": "Most of this design's stacks have no gap, so charge can cross their interfaces and pin the line-up. The mean barriers are left null, as are those of each stack with no gap."}, "run_times": ["r²SCAN and HSE06 on the channel's crystal (4 atoms): 11 s on 16 vCPUs (Intel Xeon).", "melt, quench and vibrations of the glass with PET-MAD, 6 runs (119 atoms): 2,211 to 2,917 s each on 4 vCPUs (AMD EPYC).", "r²SCAN relaxation of the glass in the DFT code, 6 runs (119 atoms): 170 to 788 s each on 16 vCPUs (Intel Xeon).", "levels of the glass in the DFT code, once with HSE06 and twice with dielectric-dependent PBE0, 6 runs (119 atoms): 222 to 330 s each on 16 vCPUs (AMD EPYC, Intel Xeon).", "melt and quench of the insulator on the channel with PET-MAD, 10 runs (312 atoms): 1,081 to 2,598 s each on 16 vCPUs (AMD EPYC, Intel Xeon).", "r²SCAN relaxation of the stack in the DFT code, 10 runs (402 atoms): 479 to 1,534 s each on 16 vCPUs (AMD EPYC, Intel Xeon)."]}